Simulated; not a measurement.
{"material": "amorphous BeO on monolayer WS₂", "family": "amorphous insulators on monolayer channels", "design": {"channel": "WS2", "host": "Be", "guest": null, "share": 0.5, "nitrogen": 0}, "what": "one periodic stack of amorphous BeO and monolayer WS₂, with two interfaces", "formula": "Be84W12H8O88S24", "method": "A stack is periodic, with one perfect trigonal prismatic sheet of 12 formula units between the two faces of a film of the insulator. The film was melted and quenched alone by the learned potential PET-MAD, with every mass set to 25 u, and four hydrogens on each face, which extra anions balance (two H₂O in an oxide). Restraints kept it within 21 Å, the anions apart, and each hydrogen on an anion near its face. That potential, with D3's dispersion, laid the sheet on the film and set the stack's height. Then r²SCAN+rVV10 relaxed its atoms for up to about eight steps at Γ, and r²SCAN at one other k-point lined up the sheet and the film's middle by the potentials at their atoms. The insulator's edges are medians over 6 cells of the glass alone, which PET-MAD quenched and r²SCAN relaxed. They are from PBE0 with 1/ε∞ of exact exchange, in one snapshot of PET-MAD's zero-point and 300 K vibrations. The sheet is cut from the 2H crystal, as r²SCAN+rVV10 relaxes that. Its edges are the free sheet's in HSE06, each moved as spin–orbit coupling moves r²SCAN's. The code is our DFT code, but for the crystal, the spin–orbit shifts and the glass's ε∞, which are VASP's.", "check_against_measurements": {"summary": "This method failed its check, against 20 barriers for holes by photoemission on MoS₂ and WS₂ of one or more layers. A change of insulator was 1.31 eV off (root mean square), where 0.5 was allowed and predicting no change gives 1.28. The values were 1.0 eV off, and the worst, one each of TiO₂ and ZnO, 2.5 eV. Three changes of channel on silica were 0.95 eV off, against 0.57. Six conduction edges by internal photoemission were from 0.4 eV too low to 1.4 eV too high. These figures are from before hydrogen was tethered to the anions in the melt. The channel's gap, which the barrier for electrons subtracts, is unchecked, as are the density, the permittivity and the bonds.", "properties": {}}, "caveats": ["The barriers rest on the dipoles of the film's faces, which the potential and the assumed amount of hydrogen set, and the standard errors leave that out. The potential feels no long-range field, and nothing keeps a film unpolarised. So a stack's barriers are for the film's middle, between faces whose own can differ by 2 eV. An insulator that is grown on a sheet may meet it quite differently, and its screening of the sheet's gap isn't included.", "A stack has a gap if r²SCAN gives it over 0.3 eV at its one k-point. The others are averaged in, and the mean is unsound if they are the majority.", "By our own rule, a cell is partly crystallised if its cations' strongest Bragg peak is over half a perfect crystal's. Glassy ones have 0.15 to 0.4 of it, and some lie between.", "The hybrid's gaps of these glasses can miss those of real films by about 2 eV either way. Silica's is 9.9 eV against a measured 8.9 (Afanas'ev and Stesmans, 2000).", "The quick quench leaves defects in some films, such as molecules of water, or silicon with under four anions."], "this_stack": {"electron_barrier_ev": 3.655, "hole_barrier_ev": 2.59, "r2scan_gap_at_one_k_point_ev": 2.22}, "mean_of_all_stacks": {"electron_barrier_ev": 3.694, "hole_barrier_ev": 2.551, "percent_with_a_gap": 100.0}, "partly_crystallised": false, "strongest_bragg_peak_of_the_cations": 0.139, "closest_pair_across_without_hydrogen": {"atoms": "S–Be", "angstrom": 2.46}, "hydrogens_on_no_anion": 0, "oxygens_with_two_or_more_hydrogens": 0, "quench_ps": 15.3, "structure_from_learned_potential": {"lattice_angstrom": [[10.97, 0.0, 0.0], [-5.485, 9.5, 0.0], [0.0, 0.0, 23.091]], "sites_fractional": [["W", 0.2059, 0.6983, 0.0568], ["S", 0.873, 0.3657, 0.9886], ["S", 0.8712, 0.365, 0.124], ["W", 0.371, 0.0311, 0.0564], ["S", 0.0391, 0.6991, 0.9897], ["S", 0.0393, 0.6985, 0.1236], ["W", 0.2048, 0.1982, 0.0567], ["S", 0.8717, 0.8649, 0.9883], ["S", 0.8713, 0.8645, 0.1242], ["W", 0.3725, 0.5311, 0.057], ["S", 0.0384, 0.1984, 0.9889], ["S", 0.0373, 0.1976, 0.1247], ["W", 0.5382, 0.8651, 0.056], ["S", 0.2062, 0.5296, 0.9906], ["S", 0.2047, 0.5315, 0.1248], ["W", 0.5385, 0.3658, 0.0564], ["S", 0.2051, 0.0322, 0.9887], ["S", 0.205, 0.0324, 0.1239], ["W", 0.7054, 0.6979, 0.0561], ["S", 0.3715, 0.3647, 0.9888], ["S", 0.3719, 0.365, 0.1243], ["W", 0.871, 0.0311, 0.0565], ["S", 0.5378, 0.6971, 0.9884], ["S", 0.5395, 0.6993, 0.1235], ["W", 0.7061, 0.198, 0.0559], ["S", 0.3708, 0.8641, 0.9885], ["S", 0.3716, 0.8652, 0.1242], ["W", 0.8712, 0.5313, 0.0566], ["S", 0.5383, 0.1986, 0.9884], ["S", 0.54, 0.1995, 0.1225], ["W", 0.0384, 0.8656, 0.0565], ["S", 0.7046, 0.531, 0.9884], ["S", 0.705, 0.5321, 0.1242], ["W", 0.0377, 0.3639, 0.0571], ["S", 0.705, 0.0309, 0.9882], ["S", 0.704, 0.0313, 0.1241], ["Be", 0.9736, 0.0082, 0.6403], ["O", 0.8234, 0.7562, 0.504], ["Be", 0.9959, 0.2459, 0.5973], ["O", 0.3599, 0.3729, 0.8439], ["O", 0.5232, 0.0942, 0.2526], ["O", 0.2035, 0.9324, 0.4197], ["Be", 0.9706, 0.5521, 0.8513], ["O", 0.6033, 0.9256, 0.2929], ["Be", 0.0897, 0.1381, 0.5361], ["O", 0.9635, 0.7235, 0.2428], ["O", 0.8524, 0.5424, 0.5273], ["O", 0.3465, 0.6125, 0.8439], ["O", 0.1812, 0.1445, 0.7907], ["O", 0.819, 0.8232, 0.8004], ["Be", 0.4529, 0.2594, 0.6753], ["Be", 0.4055, 0.735, 0.7995], ["O", 0.8769, 0.0693, 0.3333], ["Be", 0.4001, 0.4119, 0.5904], ["Be", 0.1878, 0.5109, 0.8454], ["O", 0.4249, 0.5518, 0.4502], ["O", 0.3248, 0.9104, 0.592], ["O", 0.3242, 0.1062, 0.3346], ["O", 0.5694, 0.8199, 0.7953], ["Be", 0.9615, 0.2529, 0.4772], ["Be", 0.5388, 0.0906, 0.7185], ["Be", 0.1595, 0.075, 0.3259], ["Be", 0.6806, 0.4222, 0.2962], ["O", 0.3772, 0.876, 0.3653], ["Be", 0.4263, 0.2618, 0.5429], ["O", 0.3534, 0.097, 0.514], ["O", 0.3723, 0.2746, 0.4272], ["O", 0.8894, 0.6324, 0.8617], ["Be", 0.2247, 0.7202, 0.3612], ["Be", 0.3673, 0.6041, 0.5025], ["O", 0.8498, 0.904, 0.4069], ["Be", 0.6186, 0.3674, 0.7433], ["Be", 0.7412, 0.67, 0.3349], ["O", 0.9465, 0.7032, 0.7533], ["Be", 0.0585, 0.8301, 0.3758], ["Be", 0.1381, 0.5208, 0.5752], ["O", 0.2899, 0.1076, 0.6808], ["Be", 0.9265, 0.6987, 0.5007], ["Be", 0.9433, 0.5474, 0.7469], ["Be", 0.3941, 0.4052, 0.4674], ["O", 0.7681, 0.2442, 0.3704], ["Be", 0.1792, 0.0667, 0.7348], ["Be", 0.5572, 0.2372, 0.2274], ["O", 0.8524, 0.3946, 0.626], ["O", 0.4982, 0.9575, 0.5049], ["Be", 0.5139, 0.1557, 0.8168], ["Be", 0.9579, 0.0764, 0.3945], ["O", 0.3381, 0.3554, 0.3194], ["O", 0.3463, 0.7022, 0.6521], ["Be", 0.5335, 0.0032, 0.4419], ["O", 0.8809, 0.1292, 0.4363], ["Be", 0.2039, 0.0196, 0.8227], ["Be", 0.1778, 0.296, 0.3319], ["O", 0.9631, 0.4806, 0.2776], ["O", 0.2016, 0.9392, 0.7654], ["Be", 0.4264, 0.5336, 0.8436], ["Be", 0.8167, 0.6205, 0.7053], ["O", 0.4092, 0.2773, 0.6105], ["Be", 0.9902, 0.412, 0.6654], ["O", 0.6747, 0.6243, 0.3978], ["O", 0.7952, 0.0231, 0.7455], ["O", 0.0062, 0.2151, 0.5338], ["Be", 0.2535, 0.1579, 0.6254], ["Be", 0.65, 0.9767, 0.7773], ["O", 0.4558, 0.537, 0.6297], ["Be", 0.4392, 0.8689, 0.6401], ["Be", 0.4057, 0.9973, 0.5377], ["O", 0.5785, 0.3482, 0.3488], ["Be", 0.6444, 0.0659, 0.2642], ["O", 0.2335, 0.9392, 0.2478], ["O", 0.5935, 0.9264, 0.6136], ["O", 0.7768, 0.465, 0.7213], ["O", 0.4745, 0.652, 0.2574], ["Be", 0.2848, 0.8693, 0.7391], ["Be", 0.8336, 0.7673, 0.4363], ["O", 0.0598, 0.9021, 0.8536], ["O", 0.1218, 0.3648, 0.8145], ["Be", 0.1796, 0.7852, 0.5655], ["Be", 0.5223, 0.8787, 0.3544], ["O", 0.5048, 0.3975, 0.7128], ["O", 0.2077, 0.5356, 0.5156], ["Be", 0.4608, 0.2036, 0.4633], ["O", 0.0292, 0.921, 0.3265], ["O", 0.8902, 0.109, 0.6387], ["O", 0.7189, 0.9228, 0.5143], ["Be", 0.9222, 0.1963, 0.2918], ["O", 0.8054, 0.1941, 0.2537], ["O", 0.1241, 0.1654, 0.377], ["O", 0.1591, 0.1523, 0.2633], ["Be", 0.8752, 0.147, 0.7036], ["Be", 0.7483, 0.9697, 0.6159], ["O", 0.8261, 0.8718, 0.6076], ["O", 0.9426, 0.2991, 0.7183], ["Be", 0.5341, 0.6345, 0.4035], ["O", 0.5701, 0.3134, 0.8065], ["Be", 0.3474, 0.9993, 0.3802], ["Be", 0.0931, 0.4761, 0.2999], ["O", 0.4638, 0.7094, 0.5477], ["Be", 0.2359, 0.6559, 0.7023], ["O", 0.1683, 0.668, 0.4278], ["Be", 0.6569, 0.7387, 0.8053], ["Be", 0.8746, 0.9377, 0.7535], ["Be", 0.7891, 0.8459, 0.5391], ["Be", 0.8578, 0.3656, 0.4136], ["Be", 0.2081, 0.1685, 0.431], ["Be", 0.6074, 0.7864, 0.2921], ["O", 0.0696, 0.3262, 0.3049], ["Be", 0.7437, 0.3539, 0.6723], ["Be", 0.0544, 0.6761, 0.6513], ["O", 0.8979, 0.659, 0.6381], ["Be", 0.9537, 0.615, 0.2944], ["Be", 0.7591, 0.9652, 0.4488], ["Be", 0.4088, 0.2787, 0.356], ["Be", 0.2922, 0.9604, 0.6542], ["Be", 0.4278, 0.6562, 0.6108], ["Be", 0.8324, 0.3475, 0.2526], ["O", 0.4151, 0.958, 0.6926], ["Be", 0.5093, 0.4118, 0.8198], ["O", 0.9831, 0.392, 0.4512], ["O", 0.0938, 0.7382, 0.3309], ["Be", 0.3206, 0.2727, 0.2622], ["O", 0.7498, 0.415, 0.4288], ["Be", 0.6351, 0.2565, 0.3859], ["O", 0.5882, 0.2333, 0.6886], ["O", 0.0892, 0.6329, 0.5892], ["Be", 0.9991, 0.3619, 0.7788], ["O", 0.0031, 0.9633, 0.7072], ["Be", 0.0633, 0.8443, 0.7246], ["Be", 0.3748, 0.0803, 0.2686], ["O", 0.1541, 0.8265, 0.6752], ["Be", 0.1202, 0.534, 0.4623], ["Be", 0.8975, 0.5357, 0.5898], ["O", 0.9496, 0.4637, 0.7993], ["Be", 0.1913, 0.9839, 0.4866], ["O", 0.752, 0.7871, 0.2982], ["O", 0.233, 0.5997, 0.3217], ["O", 0.5803, 0.0764, 0.7811], ["O", 0.1243, 0.0816, 0.4827], ["O", 0.1046, 0.5702, 0.8817], ["O", 0.0641, 0.5678, 0.6972], ["Be", 0.2143, 0.2878, 0.8145], ["Be", 0.0886, 0.8394, 0.2811], ["Be", 0.8678, 0.9163, 0.3327], ["Be", 0.1241, 0.7728, 0.4489], ["Be", 0.7028, 0.4938, 0.3859], ["O", 0.7018, 0.6599, 0.6864], ["Be", 0.3808, 0.6302, 0.312], ["Be", 0.8042, 0.7315, 0.6356], ["O", 0.576, 0.581, 0.8219], ["O", 0.3504, 0.3581, 0.5292], ["O", 0.3669, 0.0759, 0.8515], ["O", 0.6379, 0.9729, 0.4072], ["O", 0.1112, 0.8204, 0.5152], ["O", 0.9568, 0.7296, 0.4269], ["Be", 0.5493, 0.5363, 0.6805], ["Be", 0.5647, 0.877, 0.541], ["O", 0.5676, 0.3234, 0.5081], ["O", 0.4165, 0.2338, 0.2332], ["O", 0.1092, 0.0975, 0.6001], ["O", 0.2909, 0.7385, 0.7607], ["Be", 0.7225, 0.4288, 0.4953], ["Be", 0.7772, 0.1078, 0.3795], ["O", 0.0879, 0.3968, 0.6184], ["O", 0.5056, 0.7156, 0.356], ["O", 0.5053, 0.1248, 0.4179], ["Be", 0.9225, 0.765, 0.8172], ["O", 0.7022, 0.3664, 0.2406], ["O", 0.7933, 0.5638, 0.3238], ["H", 0.1303, 0.0884, 0.231], ["H", 0.8827, 0.7357, 0.2403], ["H", 0.2562, 0.887, 0.2208], ["H", 0.4503, 0.6605, 0.2183], ["H", 0.8932, 0.6634, 0.9009], ["H", 0.3762, 0.1315, 0.8853], ["H", 0.0181, 0.9388, 0.8798], ["H", 0.1629, 0.6504, 0.9052]]}, "structure_after_r2scan": {"lattice_angstrom": [[10.97, 0.0, 0.0], [-5.485, 9.5, 0.0], [0.0, 0.0, 23.091]], "sites_fractional": [["W", 0.2421, 0.7319, 0.0562], ["S", 0.9077, 0.3982, 0.989], ["S", 0.9075, 0.3979, 0.125], ["W", 0.4066, 0.0641, 0.0557], ["S", 0.0743, 0.7318, 0.9888], ["S", 0.0766, 0.7326, 0.1241], ["W", 0.2417, 0.2328, 0.0564], ["S", 0.9078, 0.8986, 0.9884], ["S", 0.9092, 0.8994, 0.1247], ["W", 0.4097, 0.5656, 0.0571], ["S", 0.0748, 0.2327, 0.9884], ["S", 0.0744, 0.2315, 0.1247], ["W", 0.5748, 0.8989, 0.0557], ["S", 0.2435, 0.5637, 0.99], ["S", 0.242, 0.5658, 0.125], ["W", 0.5745, 0.399, 0.0569], ["S", 0.2407, 0.0662, 0.9879], ["S", 0.2409, 0.0655, 0.1237], ["W", 0.7421, 0.7324, 0.0567], ["S", 0.409, 0.3996, 0.9887], ["S", 0.408, 0.399, 0.125], ["W", 0.9079, 0.0653, 0.0563], ["S", 0.5754, 0.7315, 0.9883], ["S", 0.5765, 0.7343, 0.1242], ["W", 0.7417, 0.2313, 0.0564], ["S", 0.4077, 0.8981, 0.9875], ["S", 0.4081, 0.8985, 0.124], ["W", 0.9082, 0.565, 0.0572], ["S", 0.5747, 0.2323, 0.9884], ["S", 0.5734, 0.2301, 0.1229], ["W", 0.075, 0.899, 0.0562], ["S", 0.7413, 0.5654, 0.9894], ["S", 0.7415, 0.5656, 0.1251], ["W", 0.0744, 0.3983, 0.057], ["S", 0.7419, 0.0656, 0.9879], ["S", 0.7406, 0.064, 0.1242], ["Be", 0.9656, 0.0008, 0.6407], ["O", 0.8168, 0.7505, 0.5046], ["Be", 0.9875, 0.2401, 0.5977], ["O", 0.3537, 0.3602, 0.8437], ["O", 0.5175, 0.0917, 0.2526], ["O", 0.1972, 0.9291, 0.4197], ["Be", 0.9657, 0.5433, 0.8521], ["O", 0.5961, 0.9207, 0.292], ["Be", 0.0799, 0.1308, 0.5363], ["O", 0.9571, 0.7178, 0.2416], ["O", 0.8444, 0.5355, 0.5266], ["O", 0.341, 0.6004, 0.8453], ["O", 0.172, 0.1325, 0.7909], ["O", 0.8133, 0.8152, 0.8012], ["Be", 0.4436, 0.2507, 0.6762], ["Be", 0.4006, 0.7223, 0.8009], ["O", 0.87, 0.0645, 0.333], ["Be", 0.3937, 0.4056, 0.5913], ["Be", 0.1817, 0.5001, 0.8465], ["O", 0.4169, 0.5464, 0.4501], ["O", 0.3204, 0.9035, 0.5926], ["O", 0.3173, 0.1012, 0.3339], ["O", 0.5633, 0.8087, 0.7958], ["Be", 0.9543, 0.2479, 0.4772], ["Be", 0.5307, 0.0803, 0.7178], ["Be", 0.1521, 0.0692, 0.3255], ["Be", 0.6746, 0.4204, 0.296], ["O", 0.3713, 0.8717, 0.3654], ["Be", 0.4212, 0.2566, 0.5432], ["O", 0.3463, 0.0903, 0.5146], ["O", 0.3657, 0.2691, 0.4274], ["O", 0.8813, 0.6205, 0.8604], ["Be", 0.2193, 0.7157, 0.3613], ["Be", 0.3606, 0.5978, 0.5031], ["O", 0.8431, 0.8988, 0.4069], ["Be", 0.6123, 0.3575, 0.7434], ["Be", 0.7325, 0.665, 0.3349], ["O", 0.9396, 0.695, 0.7525], ["Be", 0.0524, 0.8253, 0.3754], ["Be", 0.1302, 0.5141, 0.5753], ["O", 0.2821, 0.1009, 0.6813], ["Be", 0.9198, 0.6925, 0.5013], ["Be", 0.9373, 0.5404, 0.7469], ["Be", 0.3877, 0.4003, 0.4674], ["O", 0.7611, 0.2386, 0.3694], ["Be", 0.169, 0.0581, 0.734], ["Be", 0.5522, 0.2358, 0.2287], ["O", 0.8441, 0.3845, 0.6255], ["O", 0.4895, 0.9497, 0.5042], ["Be", 0.5081, 0.1466, 0.817], ["Be", 0.9513, 0.072, 0.3941], ["O", 0.3312, 0.3505, 0.3191], ["O", 0.3379, 0.6953, 0.6526], ["Be", 0.5244, 0.9954, 0.4409], ["O", 0.8738, 0.124, 0.4362], ["Be", 0.1956, 0.0074, 0.8215], ["Be", 0.1718, 0.2924, 0.3331], ["O", 0.9571, 0.4757, 0.2785], ["O", 0.1945, 0.9265, 0.7637], ["Be", 0.4205, 0.5212, 0.8445], ["Be", 0.8069, 0.6101, 0.7051], ["O", 0.402, 0.2703, 0.6112], ["Be", 0.9835, 0.4058, 0.6653], ["O", 0.6651, 0.6166, 0.3973], ["O", 0.7873, 0.0148, 0.7459], ["O", 0.997, 0.209, 0.5342], ["Be", 0.2458, 0.1493, 0.6251], ["Be", 0.642, 0.965, 0.7776], ["O", 0.447, 0.5288, 0.6317], ["Be", 0.4285, 0.8623, 0.6387], ["Be", 0.3984, 0.9902, 0.5378], ["O", 0.5722, 0.3431, 0.348], ["Be", 0.6387, 0.0627, 0.2644], ["O", 0.2266, 0.9342, 0.2464], ["O", 0.5849, 0.9218, 0.6141], ["O", 0.7695, 0.4551, 0.7215], ["O", 0.4668, 0.6456, 0.2562], ["Be", 0.2953, 0.8698, 0.7469], ["Be", 0.8309, 0.7659, 0.4372], ["O", 0.0544, 0.8903, 0.8533], ["O", 0.1156, 0.3552, 0.8146], ["Be", 0.1697, 0.7801, 0.5679], ["Be", 0.5154, 0.8735, 0.3537], ["O", 0.4969, 0.3882, 0.7145], ["O", 0.2007, 0.5296, 0.516], ["Be", 0.4543, 0.1969, 0.4635], ["O", 0.0225, 0.9155, 0.3259], ["O", 0.8824, 0.1023, 0.639], ["O", 0.7107, 0.9158, 0.5142], ["Be", 0.916, 0.1917, 0.2917], ["O", 0.7997, 0.1903, 0.2532], ["O", 0.1176, 0.16, 0.3771], ["O", 0.1518, 0.146, 0.2628], ["Be", 0.8676, 0.1394, 0.704], ["Be", 0.7391, 0.9631, 0.6167], ["O", 0.8152, 0.8631, 0.6085], ["O", 0.9359, 0.2923, 0.7185], ["Be", 0.5262, 0.6285, 0.4032], ["O", 0.5666, 0.3049, 0.8068], ["Be", 0.3406, 0.9947, 0.3798], ["Be", 0.0868, 0.471, 0.3006], ["O", 0.4578, 0.7019, 0.5489], ["Be", 0.2291, 0.6503, 0.7028], ["O", 0.1634, 0.6649, 0.4286], ["Be", 0.6511, 0.7285, 0.8054], ["Be", 0.8676, 0.9297, 0.754], ["Be", 0.7797, 0.8384, 0.5397], ["Be", 0.8515, 0.3605, 0.4126], ["Be", 0.2014, 0.1621, 0.4309], ["Be", 0.6002, 0.7813, 0.2912], ["O", 0.0632, 0.3211, 0.3056], ["Be", 0.7362, 0.3444, 0.672], ["Be", 0.0408, 0.6673, 0.65], ["O", 0.8802, 0.6437, 0.6375], ["Be", 0.948, 0.6101, 0.2943], ["Be", 0.7514, 0.9594, 0.449], ["Be", 0.4027, 0.2741, 0.3558], ["Be", 0.2796, 0.95, 0.6551], ["Be", 0.4209, 0.6492, 0.6122], ["Be", 0.8261, 0.3434, 0.2536], ["O", 0.4025, 0.9475, 0.6938], ["Be", 0.5034, 0.402, 0.8188], ["O", 0.9771, 0.3872, 0.4504], ["O", 0.0881, 0.7337, 0.3305], ["Be", 0.3128, 0.2675, 0.2618], ["O", 0.743, 0.4095, 0.4282], ["Be", 0.6279, 0.2506, 0.3852], ["O", 0.5801, 0.2236, 0.6888], ["O", 0.0785, 0.6242, 0.5888], ["Be", 0.9939, 0.3545, 0.7788], ["O", 0.9948, 0.9576, 0.7077], ["Be", 0.0557, 0.8346, 0.7223], ["Be", 0.3678, 0.0756, 0.2678], ["O", 0.1322, 0.8228, 0.6671], ["Be", 0.1141, 0.5296, 0.4625], ["Be", 0.8868, 0.5251, 0.5891], ["O", 0.9462, 0.4577, 0.7992], ["Be", 0.1841, 0.9788, 0.4872], ["O", 0.7446, 0.7818, 0.2976], ["O", 0.2271, 0.5947, 0.3218], ["O", 0.5677, 0.0618, 0.7811], ["O", 0.1172, 0.0768, 0.4829], ["O", 0.0995, 0.5604, 0.8828], ["O", 0.0576, 0.5637, 0.697], ["Be", 0.2065, 0.2765, 0.8148], ["Be", 0.0815, 0.8344, 0.2803], ["Be", 0.8593, 0.9112, 0.3323], ["Be", 0.1184, 0.769, 0.4495], ["Be", 0.6966, 0.4893, 0.3856], ["O", 0.6923, 0.6525, 0.6886], ["Be", 0.3741, 0.6229, 0.3117], ["Be", 0.7918, 0.7222, 0.6364], ["O", 0.5703, 0.5707, 0.8225], ["O", 0.3473, 0.3548, 0.5297], ["O", 0.3597, 0.0722, 0.8503], ["O", 0.6307, 0.967, 0.4068], ["O", 0.1044, 0.8159, 0.5161], ["O", 0.9513, 0.7262, 0.427], ["Be", 0.5404, 0.5276, 0.6823], ["Be", 0.5563, 0.87, 0.5407], ["O", 0.5619, 0.3158, 0.5083], ["O", 0.4108, 0.2317, 0.232], ["O", 0.101, 0.0897, 0.6001], ["O", 0.2866, 0.7298, 0.7627], ["Be", 0.7155, 0.4223, 0.4944], ["Be", 0.7696, 0.1025, 0.3795], ["O", 0.0815, 0.3907, 0.619], ["O", 0.4988, 0.7098, 0.3554], ["O", 0.4988, 0.1197, 0.4176], ["Be", 0.9161, 0.755, 0.8166], ["O", 0.6978, 0.3647, 0.2407], ["O", 0.7877, 0.5609, 0.3238], ["H", 0.1225, 0.0796, 0.2313], ["H", 0.8759, 0.7298, 0.2403], ["H", 0.2511, 0.8771, 0.2229], ["H", 0.4368, 0.6569, 0.2186], ["H", 0.8678, 0.6412, 0.8996], ["H", 0.3667, 0.1454, 0.876], ["H", 0.0121, 0.9292, 0.8782], ["H", 0.1598, 0.6447, 0.9041]]}, "definitions": "The barrier for holes is the channel's valence edge less the insulator's, and that for electrons is the insulator's conduction edge less the channel's. By our own rule, the glass's valence edge passes over one filled level for every 20 anions, which in oxides usually puts it 0.2 to 0.7 eV under the highest, and with nitrogen can put it further. Its conduction edge passes over up to as many empty levels that are spread over fewer than ten atoms.", "run_times": ["r²SCAN and HSE06 on the channel in our DFT code, 2 runs (3 to 12 atoms): 22 to 28 s each on 16 vCPUs (AMD EPYC, Intel Xeon).", "melt, quench and vibrations of the glass with PET-MAD, 6 runs (152 atoms): 3,662 to 5,825 s each on 4 vCPUs (AMD EPYC).", "r²SCAN relaxation of the glass in our DFT code, 6 runs (152 atoms): 61 to 230 s each on 16 vCPUs (AMD EPYC, Intel Xeon).", "levels of the glass in our DFT code, once with HSE06 and twice with dielectric-dependent PBE0, 6 runs (152 atoms): 126 to 235 s each on 16 vCPUs (AMD EPYC, Intel Xeon).", "melt and quench of the film with PET-MAD, 16 runs (180 atoms): 1,250 to 4,261 s each on 4 vCPUs (AMD EPYC, Intel Xeon).", "relaxation of the sheet on the film with PET-MAD and D3, 16 runs (216 atoms): 903 to 1,410 s each on 4 vCPUs (AMD EPYC).", "r²SCAN+rVV10 relaxation of the stack in our DFT code, 16 runs (216 atoms): 51 to 96 s each on 16 vCPUs (AMD EPYC, Intel Xeon)."]}